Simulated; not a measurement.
{"formula": "SmZnSn", "space_group": "P6_3/mmc", "property": "surface energy and work function", "of": {"face": "(0 0 0 1)", "terminations": ["Sm, with Zn at 1.49 Å beneath it as cut", "Zn, with Sn at 0.71 Å beneath it as cut"]}, "method": {"name": "r²SCAN on a slab", "program": "our DFT code", "known_error": "In our r²SCAN tests, work functions were 0.2 eV too low on average and up to 0.7 (37 faces of 16 crystals), and five elements' mean surface energies within 21% of measurement; compounds' are untested."}, "notes": ["The surface stress is rough: in our test on one face of a metal, it went from 0.8 to 1.9 N/m with the mesh and the thickness.", "The cut breaks 17.1 Sm–Sn (3.41 Å), 17.1 Sm–Zn (3.00 Å) and 5.7 Zn–Zn (2.99 Å) bonds per nm², for the two new faces together.", "The slab's two sides differ, so its energy and stress are their means, and any pair of numbers is in the order of the terminations.", "The slab is bare and stoichiometric. A learned potential (PET-OMat) chose its cut and starting positions, from which r²SCAN relaxed it, with its middle held. A reconstruction may have been missed, and no other thickness was tried.", "The values leave out spin–orbit coupling.", "The remaining notes are on the crystal's structure and ground state.", "Sm is calculated as trivalent, with its 4f electrons held in the core, so their moment and levels are left out. Its PAW file is pslibrary's, regenerated with an added f projector that was set by agreement with VASP.", "The ground state's values with spin–orbit coupling are our DFT code's without it, plus the changes that VASP finds in r²SCAN, since our DFT code can't add it with our PAW files that hold 4f electrons in the core."], "values": {"mean_surface_energy_J_per_m2": 1.36, "work_function_eV": [3.05, 4.71], "mean_tensile_surface_stress_averaged_over_directions_N_per_m": -0.2, "outer_atoms_move_out_from_slab_middle_A": [{"Sm": -0.12}, {"Zn": -0.69}]}, "structure": {"cell": {"a": 4.498, "c": 16.429}, "sites": [["Sm", "2a", 0, 0, 0], ["Sm", "2b", 0, 0, 0.25], ["Zn", "4f", "1/3", "2/3", 0.159], ["Sn", "4f", "1/3", "2/3", 0.6157]], "relaxed_in": "r²SCAN", "starting_structure": "a calculated one from the Materials Project", "slab": {"atoms": 12, "thickness_A": 16.4, "surface_cell": {"a": 4.5, "b": 4.5, "gamma": 120.0}}}, "ground_state": {"method": "r²SCAN", "program": "our DFT code", "energy_above_hull_meV_per_atom": 0, "magnetic_order_without_4f_moments": "none"}, "notes_on_the_results": {"notes": ["Another cut of this face gives 1.27 J/m²."]}, "run_times": {"this_property": ["The learned potential PET-OMat, first guess at the structure, which DFT may not use (12 atoms): 10 s on 4 vCPUs (AMD EPYC).", "The learned potential PET-OMat, screening and relaxations of candidate slabs, 3 runs (at most 112 atoms): from 34 s (1 face) to 5.6 min (14 faces) on 16 vCPUs (AMD EPYC), summing to 7.0 min.", "Our DFT code, r²SCAN relaxation in a fixed cell, 5 runs (cell with vacuum): from 16 s (12 atoms, 81 k-points, 5 steps) to 1.8 min (36 atoms, 27 k-points, 7 steps) on 16 vCPUs (AMD EPYC), summing to 5.2 min.", "Our DFT code, r²SCAN single point, 8 runs: from 8 s (12 atoms, 676 k-points) to 85 s (12 atoms, 897 k-points) on 16 vCPUs (AMD EPYC), summing to 7.2 min.", "Our DFT code, r²SCAN single point (12 atoms, 169 k-points, cell with vacuum): 46 s on 4 vCPUs (AMD EPYC).", "Together these used 5.2 vCPU-hours.", "These runs were for 5 cuts of its faces together."]}}